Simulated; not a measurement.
{"formula": "Cu6SnWS8", "space_group": "F-43m", "property": "band gap under pressure", "method": {"name": "r²SCAN, from cells of slightly less and more volume with the shape and atoms relaxed, at 0 K", "program": "dft", "known_error": "In our tests of r²SCAN on nine mostly stiff crystals without moments, the gap's dE/d ln V was on average 1.0 eV from the measured one and its dE/dP 7 meV per GPa, though a soft crystal's error per GPa can be many times that."}, "notes": ["The slopes leave out spin–orbit coupling, which can change them.", "The remaining notes are on the crystal's structure and ground state.", "r²SCAN puts Cu's and Ag's filled d levels too high, so such a compound's gap is typically 0.6 to 1.1 eV too narrow, and can close."], "caution": "The crystal's structure or ground state is in some doubt; see the notes after the results.", "values": {"gap_slope_with_pressure_meV_per_GPa": 34.0, "gap_slope_with_log_volume_eV": -2.17, "least_direct_gap_slope_with_log_volume_eV": null, "hydrostatic_bulk_modulus_GPa": 63.6}, "structure": {"cell": {"a": 10.806}, "sites": [["Cu", "24f", 0.2515, 0, 0], ["Sn", "4c", 0.25, 0.25, 0.25], ["W", "4a", 0, 0, 0], ["S", "16e", 0.3803, 0.3803, 0.3803], ["S", "16e", 0.8795, 0.8795, 0.8795]], "relaxed_in": "r²SCAN", "starting_structure": "a calculated one from the Materials Cloud three-dimensional crystals database, as copied in the data set Massive Atomic Diversity"}, "ground_state": {"method": "r²SCAN", "program": "dft", "energy_above_hull_meV_per_atom": 0, "band_gap_eV": 0.77, "band_gap_with_spin_orbit_eV": 0.74, "magnetic_order": "none"}, "notes_on_the_results": {"notes": ["With 2% less and more volume (steps of 0.02 in ln V), and the shape and atoms relaxed, the pressure changes by +1.33 and −1.21 GPa, which is a bulk modulus of 63.6 GPa.", "The r²SCAN gap changes by +44 meV when squeezed and by −43 meV when stretched, so dE/d ln V is −2.17 eV and dE/dP is 34.0 meV per GPa.", "The least direct gap is given no slope, since the cell folds the bands of a smaller one.", "The remaining notes are on the crystal's structure and ground state.", "Learned potentials relaxed some other structures of this formula and put them higher, and DFT didn't calculate them, so one may still be lower."]}, "run_times": {"this_property": ["r²SCAN relaxation in a fixed cell, 3 runs (16 atoms, 5×5×5 k-mesh): from 23 s (2 steps) to 45 s (4 steps) on 16 vCPUs, summing to 1.8 min.", "r²SCAN single point with band energies, 3 runs (16 atoms, 4×4×4 k-mesh, bands at 8 k-points): 22 to 23 s each on 4 vCPUs (AMD EPYC), summing to 68 s.", "Together these used 33 vCPU-minutes."]}}